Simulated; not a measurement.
{"material": "amorphous ZnZrO₃ on 4H-SiC", "family": "amorphous insulators on GaN and silicon carbide", "design": {"channel": "4H-SiC", "host": "Zr", "guest": "Zn", "share": 0.5, "nitrogen": 0}, "what": "one periodic stack of amorphous ZnZrO₃ and 4H-SiC(0001), with two interfaces", "formula": "Zn21Zr21C120H24O75Si120", "method": "Quenched from the melt with the learned potential PET-MAD, and partly relaxed in r²SCAN with the channel's inner planes held. The barriers use this stack's line-up, HSE06 edges for the channel, and dielectric-dependent PBE0 edges for the vibrating glass. The channel is two mirrored halves, whose backs are capped with hydrogen and face each other across a gap.", "check_against_measurements": {"summary": "Barriers for holes were compared with 18 photoemission values from three groups, mostly of simple oxides on GaN. A change of insulator within one group's values was 0.63 eV off, against 1.03 eV for predicting no change, but among the metal oxides alone it was hardly better than predicting no change. Barriers for electrons failed the same check (1.6 eV off, no better than no change), and oxynitrides, the interface's own dipole and the other properties are unchecked.", "properties": {"barrier for holes": {"bar": "missed, with an error in a change of 0.63 eV, where 0.5 was allowed and predicting no change gives 1.03", "least_change_taken_as_resolved": "0.65 eV"}}, "failed": {"barrier for electrons": "an error in a change of 1.63 eV, against a bar of 0.50 and 1.60 for predicting no change"}}, "known_limit": "Against 12 measured cases on GaN and SiC, ten of this method's conduction edges were within about 0.8 eV, as often high as low. MgO's was about 3 eV too low, and that of an oxide of Al and Ti 1.5 eV too high. So a change in the barrier for electrons between insulators was no better than predicting none.", "caveats": ["By our own rule, a cell is partly crystallised if its cations' strongest Bragg peak is over half a perfect crystal's. Glassy ones have 0.15 to 0.4 of it, and some lie between.", "The hybrid's gaps of these glasses can miss those of real films by about 2 eV either way. Silica's is 9.9 eV against a measured 8.9 (Afanas'ev and Stesmans, 2000), and MgO's barriers on GaN are 2.3 eV for holes and 0.1 for electrons, against a measured 1.2 and 2.8 (Supardan and colleagues, 2019)."], "quench_ps": 14.4, "partly_crystallised": false, "strongest_bragg_peak_of_the_cations": 0.337, "barriers_ev": {"electrons": 0.747, "holes": 1.184}, "r2scan_gap_at_one_k_point_ev": 0.051, "largest_force_left_ev_angstrom": 0.196, "structure_from_learned_potential": {"lattice_angstrom": [[9.228, 5.328, 0.0], [-9.228, 5.328, 0.0], [0.0, 0.0, 46.2]], "sites_fractional": [["Si", 0.9981, 0.4997, 0.5946], ["Si", 0.1662, 0.837, 0.5943], ["Si", 0.9993, 0.0001, 0.5918], ["Si", 0.1656, 0.3359, 0.5923], ["Si", 0.3297, 0.6706, 0.5936], ["Si", 0.3324, 0.169, 0.5934], ["Si", 0.5, 0.5026, 0.5936], ["Si", 0.6632, 0.8361, 0.5944], ["Si", 0.4994, 0.0045, 0.5932], ["Si", 0.6673, 0.3369, 0.5942], ["Si", 0.8327, 0.6697, 0.5933], ["Si", 0.8346, 0.1685, 0.5933], ["C", 0.1624, 0.668, 0.5802], ["C", 0.3317, 0.0023, 0.5796], ["C", 0.1664, 0.1682, 0.579], ["C", 0.3335, 0.5036, 0.58], ["C", 0.4984, 0.8362, 0.5797], ["C", 0.4998, 0.3347, 0.5801], ["C", 0.6662, 0.6702, 0.58], ["C", 0.8318, 0.0005, 0.5798], ["C", 0.6681, 0.1706, 0.5799], ["C", 0.833, 0.5024, 0.5801], ["C", 0.9994, 0.8338, 0.5793], ["C", 0.9991, 0.3355, 0.5793], ["Si", 0.1656, 0.6668, 0.5392], ["Si", 0.3328, 0.0002, 0.5389], ["Si", 0.1668, 0.1668, 0.5385], ["Si", 0.3336, 0.5009, 0.539], ["Si", 0.4997, 0.8337, 0.5391], ["Si", 0.5, 0.3333, 0.5391], ["Si", 0.6665, 0.6674, 0.5391], ["Si", 0.8326, 0.9999, 0.5389], ["Si", 0.667, 0.1676, 0.5391], ["Si", 0.8334, 0.5003, 0.5391], ["Si", 0.9999, 0.833, 0.5387], ["Si", 0.9997, 0.3339, 0.5388], ["C", 0.1667, 0.5, 0.5252], ["C", 0.3333, 0.8333, 0.5252], ["C", 0.1667, 1.0, 0.5252], ["C", 0.3333, 0.3333, 0.5252], ["C", 0.5, 0.6667, 0.5252], ["C", 0.5, 0.1667, 0.5252], ["C", 0.6667, 0.5, 0.5252], ["C", 0.8333, 0.8333, 0.5252], ["C", 0.6667, 1.0, 0.5252], ["C", 0.8333, 0.3333, 0.5252], ["C", 0.0, 0.6667, 0.5252], ["C", 0.0, 0.1667, 0.5252], ["Si", 0.1667, 0.5, 0.4842], ["Si", 0.3333, 0.8333, 0.4842], ["Si", 0.1667, 1.0, 0.4842], ["Si", 0.3333, 0.3333, 0.4842], ["Si", 0.5, 0.6667, 0.4842], ["Si", 0.5, 0.1667, 0.4842], ["Si", 0.6667, 0.5, 0.4842], ["Si", 0.8333, 0.8333, 0.4842], ["Si", 0.6667, 1.0, 0.4842], ["Si", 0.8333, 0.3333, 0.4842], ["Si", 0.0, 0.6667, 0.4842], ["Si", 0.0, 0.1667, 0.4842], ["C", 0.1667, 0.6667, 0.4705], ["C", 0.3333, 0.0, 0.4705], ["C", 0.1667, 0.1667, 0.4705], ["C", 0.3333, 0.5, 0.4705], ["C", 0.5, 0.8333, 0.4705], ["C", 0.5, 0.3333, 0.4705], ["C", 0.6667, 0.6667, 0.4705], ["C", 0.8333, 0.0, 0.4705], ["C", 0.6667, 0.1667, 0.4705], ["C", 0.8333, 0.5, 0.4705], ["C", 0.0, 0.8333, 0.4705], ["C", 0.0, 0.3333, 0.4705], ["Si", 0.1667, 0.6667, 0.4297], ["Si", 0.3333, 0.0, 0.4297], ["Si", 0.1667, 0.1667, 0.4297], ["Si", 0.3333, 0.5, 0.4297], ["Si", 0.5, 0.8333, 0.4297], ["Si", 0.5, 0.3333, 0.4297], ["Si", 0.6667, 0.6667, 0.4297], ["Si", 0.8333, 0.0, 0.4297], ["Si", 0.6667, 0.1667, 0.4297], ["Si", 0.8333, 0.5, 0.4297], ["Si", 0.0, 0.8333, 0.4297], ["Si", 0.0, 0.3333, 0.4297], ["C", 1.0, 0.5, 0.4162], ["C", 0.1667, 0.8333, 0.4162], ["C", 0.0, 0.0, 0.4162], ["C", 0.1667, 0.3333, 0.4162], ["C", 0.3333, 0.6667, 0.4162], ["C", 0.3333, 0.1667, 0.4162], ["C", 0.5, 0.5, 0.4162], ["C", 0.6667, 0.8333, 0.4162], ["C", 0.5, 1.0, 0.4162], ["C", 0.6667, 0.3333, 0.4162], ["C", 0.8333, 0.6667, 0.4162], ["C", 0.8333, 0.1667, 0.4162], ["Si", 1.0, 0.5, 0.3752], ["Si", 0.1667, 0.8333, 0.3752], ["Si", 0.0, 0.0, 0.3752], ["Si", 0.1667, 0.3333, 0.3752], ["Si", 0.3333, 0.6667, 0.3752], ["Si", 0.3333, 0.1667, 0.3752], ["Si", 0.5, 0.5, 0.3752], ["Si", 0.6667, 0.8333, 0.3752], ["Si", 0.5, 1.0, 0.3752], ["Si", 0.6667, 0.3333, 0.3752], ["Si", 0.8333, 0.6667, 0.3752], ["Si", 0.8333, 0.1667, 0.3752], ["C", 0.1667, 0.6667, 0.3615], ["C", 0.3333, 0.0, 0.3615], ["C", 0.1667, 0.1667, 0.3615], ["C", 0.3333, 0.5, 0.3615], ["C", 0.5, 0.8333, 0.3615], ["C", 0.5, 0.3333, 0.3615], ["C", 0.6667, 0.6667, 0.3615], ["C", 0.8333, 0.0, 0.3615], ["C", 0.6667, 0.1667, 0.3615], ["C", 0.8333, 0.5, 0.3615], ["C", 0.0, 0.8333, 0.3615], ["C", 0.0, 0.3333, 0.3615], ["H", 0.1667, 0.6667, 0.3384], ["H", 0.3333, 0.0, 0.3384], ["H", 0.1667, 0.1667, 0.3384], ["H", 0.3333, 0.5, 0.3384], ["H", 0.5, 0.8333, 0.3384], ["H", 0.5, 0.3333, 0.3384], ["H", 0.6667, 0.6667, 0.3384], ["H", 0.8333, 0.0, 0.3384], ["H", 0.6667, 0.1667, 0.3384], ["H", 0.8333, 0.5, 0.3384], ["H", 0.0, 0.8333, 0.3384], ["H", 0.0, 0.3333, 0.3384], ["Si", 0.9982, 0.4971, 0.998], ["Si", 0.1668, 0.8334, 0.9992], ["Si", 0.9999, 0.998, 0.9993], ["Si", 0.1621, 0.3312, 0.9991], ["Si", 0.3339, 0.6662, 0.9976], ["Si", 0.3324, 0.1689, 0.9986], ["Si", 0.5005, 0.5014, 0.0003], ["Si", 0.6691, 0.8335, 0.9997], ["Si", 0.5002, 0.0003, 0.9977], ["Si", 0.6655, 0.331, 0.9995], ["Si", 0.8319, 0.6647, 0.0007], ["Si", 0.8326, 0.164, 0.0013], ["C", 0.1651, 0.6647, 0.012], ["C", 0.3333, 0.0011, 0.0126], ["C", 0.1652, 0.1652, 0.0131], ["C", 0.3321, 0.4989, 0.013], ["C", 0.501, 0.8335, 0.0123], ["C", 0.5, 0.3335, 0.013], ["C", 0.6665, 0.6666, 0.014], ["C", 0.8345, 0.9988, 0.0139], ["C", 0.6658, 0.1654, 0.0136], ["C", 0.8329, 0.4983, 0.0131], ["C", 0.9996, 0.8319, 0.0134], ["C", 0.9981, 0.3331, 0.0136], ["Si", 0.1663, 0.666, 0.0535], ["Si", 0.3334, 0.0003, 0.0537], ["Si", 0.1665, 0.1663, 0.054], ["Si", 0.333, 0.5, 0.0539], ["Si", 0.5, 0.8334, 0.0536], ["Si", 0.4998, 0.3331, 0.0541], ["Si", 0.6663, 0.6667, 0.0546], ["Si", 0.8336, 0.9997, 0.0545], ["Si", 0.6661, 0.1662, 0.0542], ["Si", 0.8336, 0.4995, 0.0541], ["Si", 0.0003, 0.8334, 0.0543], ["Si", 0.9999, 0.3338, 0.0543], ["C", 0.1667, 0.5, 0.068], ["C", 0.3333, 0.8333, 0.068], ["C", 0.1667, 1.0, 0.068], ["C", 0.3333, 0.3333, 0.068], ["C", 0.5, 0.6667, 0.068], ["C", 0.5, 0.1667, 0.068], ["C", 0.6667, 0.5, 0.068], ["C", 0.8333, 0.8333, 0.068], ["C", 0.6667, 1.0, 0.068], ["C", 0.8333, 0.3333, 0.068], ["C", 0.0, 0.6667, 0.068], ["C", 0.0, 0.1667, 0.068], ["Si", 0.1667, 0.5, 0.109], ["Si", 0.3333, 0.8333, 0.109], ["Si", 0.1667, 1.0, 0.109], ["Si", 0.3333, 0.3333, 0.109], ["Si", 0.5, 0.6667, 0.109], ["Si", 0.5, 0.1667, 0.109], ["Si", 0.6667, 0.5, 0.109], ["Si", 0.8333, 0.8333, 0.109], ["Si", 0.6667, 1.0, 0.109], ["Si", 0.8333, 0.3333, 0.109], ["Si", 0.0, 0.6667, 0.109], ["Si", 0.0, 0.1667, 0.109], ["C", 0.1667, 0.6667, 0.1226], ["C", 0.3333, 0.0, 0.1226], ["C", 0.1667, 0.1667, 0.1226], ["C", 0.3333, 0.5, 0.1226], ["C", 0.5, 0.8333, 0.1226], ["C", 0.5, 0.3333, 0.1226], ["C", 0.6667, 0.6667, 0.1226], ["C", 0.8333, 0.0, 0.1226], ["C", 0.6667, 0.1667, 0.1226], ["C", 0.8333, 0.5, 0.1226], ["C", 0.0, 0.8333, 0.1226], ["C", 0.0, 0.3333, 0.1226], ["Si", 0.1667, 0.6667, 0.1635], ["Si", 0.3333, 0.0, 0.1635], ["Si", 0.1667, 0.1667, 0.1635], ["Si", 0.3333, 0.5, 0.1635], ["Si", 0.5, 0.8333, 0.1635], ["Si", 0.5, 0.3333, 0.1635], ["Si", 0.6667, 0.6667, 0.1635], ["Si", 0.8333, 0.0, 0.1635], ["Si", 0.6667, 0.1667, 0.1635], ["Si", 0.8333, 0.5, 0.1635], ["Si", 0.0, 0.8333, 0.1635], ["Si", 0.0, 0.3333, 0.1635], ["C", 1.0, 0.5, 0.177], ["C", 0.1667, 0.8333, 0.177], ["C", 0.0, 0.0, 0.177], ["C", 0.1667, 0.3333, 0.177], ["C", 0.3333, 0.6667, 0.177], ["C", 0.3333, 0.1667, 0.177], ["C", 0.5, 0.5, 0.177], ["C", 0.6667, 0.8333, 0.177], ["C", 0.5, 1.0, 0.177], ["C", 0.6667, 0.3333, 0.177], ["C", 0.8333, 0.6667, 0.177], ["C", 0.8333, 0.1667, 0.177], ["Si", 1.0, 0.5, 0.218], ["Si", 0.1667, 0.8333, 0.218], ["Si", 0.0, 0.0, 0.218], ["Si", 0.1667, 0.3333, 0.218], ["Si", 0.3333, 0.6667, 0.218], ["Si", 0.3333, 0.1667, 0.218], ["Si", 0.5, 0.5, 0.218], ["Si", 0.6667, 0.8333, 0.218], ["Si", 0.5, 1.0, 0.218], ["Si", 0.6667, 0.3333, 0.218], ["Si", 0.8333, 0.6667, 0.218], ["Si", 0.8333, 0.1667, 0.218], ["C", 0.1667, 0.6667, 0.2316], ["C", 0.3333, 0.0, 0.2316], ["C", 0.1667, 0.1667, 0.2316], ["C", 0.3333, 0.5, 0.2316], ["C", 0.5, 0.8333, 0.2316], ["C", 0.5, 0.3333, 0.2316], ["C", 0.6667, 0.6667, 0.2316], ["C", 0.8333, 0.0, 0.2316], ["C", 0.6667, 0.1667, 0.2316], ["C", 0.8333, 0.5, 0.2316], ["C", 0.0, 0.8333, 0.2316], ["C", 0.0, 0.3333, 0.2316], ["H", 0.1667, 0.6667, 0.2548], ["H", 0.3333, 0.0, 0.2548], ["H", 0.1667, 0.1667, 0.2548], ["H", 0.3333, 0.5, 0.2548], ["H", 0.5, 0.8333, 0.2548], ["H", 0.5, 0.3333, 0.2548], ["H", 0.6667, 0.6667, 0.2548], ["H", 0.8333, 0.0, 0.2548], ["H", 0.6667, 0.1667, 0.2548], ["H", 0.8333, 0.5, 0.2548], ["H", 0.0, 0.8333, 0.2548], ["H", 0.0, 0.3333, 0.2548], ["O", 0.8298, 0.657, 0.8542], ["Zn", 0.3224, 0.35, 0.9462], ["Zr", 0.1779, 0.0522, 0.8775], ["O", 0.0556, 0.2393, 0.7372], ["Zr", 0.8497, 0.0079, 0.9351], ["O", 0.7777, 0.3584, 0.8986], ["O", 0.5094, 0.508, 0.9646], ["Zn", 0.1166, 0.5047, 0.8684], ["O", 0.655, 0.8408, 0.6297], ["O", 0.1642, 0.8494, 0.6297], ["O", 0.3021, 0.5903, 0.6818], ["O", 0.6124, 0.8065, 0.6908], ["Zn", 0.0192, 0.838, 0.7696], ["O", 0.3391, 0.6708, 0.9632], ["Zr", 0.8186, 0.3175, 0.9393], ["O", 0.0656, 0.6137, 0.7395], ["O", 0.0514, 0.6992, 0.6802], ["Zn", 0.344, 0.0152, 0.9451], ["Zr", 0.4762, 0.0326, 0.8272], ["O", 0.9909, 0.4847, 0.63], ["O", 0.2885, 0.5115, 0.7381], ["O", 0.9903, 0.987, 0.9635], ["Zn", 0.6005, 0.832, 0.7667], ["Zr", 0.7536, 0.1663, 0.8704], ["O", 0.71, 0.4206, 0.7395], ["O", 0.3164, 0.2548, 0.8688], ["Zr", 0.1737, 0.1588, 0.7246], ["Zn", 0.4139, 0.31, 0.7865], ["O", 0.6782, 0.3512, 0.6299], ["O", 0.8719, 0.7074, 0.7414], ["O", 0.0218, 0.9648, 0.7371], ["Zn", 0.1241, 0.4028, 0.7101], ["O", 0.491, 0.1492, 0.6925], ["O", 0.6175, 0.6817, 0.7395], ["O", 0.6904, 0.194, 0.8274], ["O", 0.5715, 0.6412, 0.8532], ["Zr", 0.4536, 0.6035, 0.7083], ["O", 0.4012, 0.4659, 0.8001], ["O", 0.7445, 0.9788, 0.7377], ["O", 0.2946, 0.5288, 0.8531], ["O", 0.835, 0.6756, 0.6293], ["Zn", 0.1534, 0.6062, 0.6599], ["O", 0.705, 0.8302, 0.9112], ["O", 0.3638, 0.2547, 0.7447], ["O", 0.6033, 0.132, 0.7463], ["O", 0.462, 0.1633, 0.7969], ["O", 0.5147, 0.4661, 0.691], ["Zn", 0.7814, 0.5287, 0.8864], ["Zn", 0.3264, 0.8674, 0.8838], ["O", 0.9261, 0.9735, 0.6799], ["Zn", 0.9251, 0.2656, 0.816], ["O", 0.5923, 0.509, 0.904], ["O", 0.2563, 0.9747, 0.9075], ["Zn", 0.7414, 0.94, 0.818], ["Zr", 0.8113, 0.8465, 0.7178], ["Zr", 0.8999, 0.5676, 0.7131], ["O", 0.1986, 0.6668, 0.8943], ["O", 0.6652, 0.462, 0.7948], ["Zr", 0.4133, 0.466, 0.8782], ["Zr", 0.3706, 0.0206, 0.6611], ["O", 0.3341, 0.1807, 0.963], ["Zn", 0.5307, 0.3083, 0.7177], ["Zn", 0.8868, 0.1523, 0.7605], ["O", 0.44, 0.8144, 0.7407], ["Zr", 0.1551, 0.1725, 0.6529], ["O", 0.7464, 0.4198, 0.6819], ["Zn", 0.0951, 0.8802, 0.8184], ["Zn", 0.6865, 0.5818, 0.7628], ["O", 0.8307, 0.1567, 0.9655], ["Zn", 0.4714, 0.7689, 0.6564], ["Zr", 0.8284, 0.3123, 0.66], ["O", 0.1616, 0.3247, 0.6272], ["O", 0.4955, 0.0178, 0.6279], ["Zr", 0.6812, 0.2876, 0.7772], ["O", 0.2592, 0.6437, 0.7982], ["O", 0.8385, 0.1694, 0.6286], ["O", 0.3129, 0.4652, 0.9139], ["O", 0.0028, 0.9962, 0.6273], ["O", 0.6894, 0.8349, 0.9642], ["O", 0.1522, 0.3258, 0.9645], ["Zn", 0.6874, 0.5972, 0.8243], ["O", 0.0134, 0.9427, 0.8493], ["O", 0.9549, 0.3345, 0.8548], ["Zr", 0.2492, 0.6549, 0.7569], ["O", 0.8789, 0.3229, 0.7786], ["O", 0.658, 0.7463, 0.7987], ["O", 0.9001, 0.0909, 0.7986], ["O", 0.1677, 0.8423, 0.9637], ["O", 0.2649, 0.9508, 0.8457], ["O", 0.827, 0.6625, 0.9651], ["Zr", 0.9937, 0.8278, 0.6602], ["Zr", 0.6731, 0.6541, 0.9364], ["O", 0.5253, 0.0257, 0.8708], ["O", 0.5, 0.0103, 0.963], ["O", 0.5142, 0.5048, 0.6285], ["O", 0.3186, 0.6787, 0.6282], ["O", 0.5193, 0.8846, 0.8104], ["O", 0.1853, 0.0175, 0.677], ["O", 0.9824, 0.479, 0.962], ["O", 0.8071, 0.6898, 0.6859], ["O", 0.9838, 0.423, 0.6891], ["O", 0.6734, 0.3272, 0.9639], ["Zn", 0.2541, 0.6037, 0.9281], ["O", 0.2004, 0.2823, 0.6886], ["Zr", 0.6587, 0.5165, 0.6584], ["Zr", 0.4272, 0.6377, 0.8189], ["Zr", 0.8285, 0.8342, 0.8745], ["O", 0.7747, 0.9897, 0.859], ["O", 0.7338, 0.1191, 0.6817], ["O", 0.8701, 0.7166, 0.9107], ["Zr", 0.5745, 0.0042, 0.7129], ["Zn", 0.7752, 0.9889, 0.658], ["O", 0.8217, 0.1544, 0.9122], ["Zn", 0.0107, 0.809, 0.9404], ["O", 0.3243, 0.1691, 0.6295], ["O", 0.4094, 0.8832, 0.6815], ["O", 0.9917, 0.0091, 0.9027]]}, "structure_after_r2scan": {"lattice_angstrom": [[9.228, 5.328, 0.0], [-9.228, 5.328, 0.0], [0.0, 0.0, 46.2]], "sites_fractional": [["Si", 0.9993, 0.4977, 0.5944], ["Si", 0.1681, 0.8346, 0.5935], ["Si", 0.0018, 0.9992, 0.5917], ["Si", 0.1661, 0.332, 0.5938], ["Si", 0.3314, 0.6674, 0.5941], ["Si", 0.333, 0.1679, 0.5938], ["Si", 0.5015, 0.5017, 0.5937], ["Si", 0.6666, 0.8351, 0.5936], ["Si", 0.5009, 0.0016, 0.593], ["Si", 0.6674, 0.3357, 0.5937], ["Si", 0.8346, 0.6682, 0.5922], ["Si", 0.8355, 0.1667, 0.5929], ["C", 0.1646, 0.6656, 0.5802], ["C", 0.3337, 0.0015, 0.5797], ["C", 0.1676, 0.167, 0.5792], ["C", 0.3331, 0.5002, 0.5806], ["C", 0.4991, 0.8332, 0.5798], ["C", 0.4997, 0.3333, 0.5801], ["C", 0.6672, 0.6684, 0.5796], ["C", 0.834, 0.9996, 0.5796], ["C", 0.6681, 0.1685, 0.5799], ["C", 0.8339, 0.5004, 0.5798], ["C", 0.001, 0.8327, 0.5789], ["C", 0.0009, 0.3334, 0.5796], ["Si", 0.1662, 0.6664, 0.5392], ["Si", 0.3335, 0.0005, 0.539], ["Si", 0.1673, 0.1671, 0.5387], ["Si", 0.3334, 0.5002, 0.5394], ["Si", 0.4998, 0.8332, 0.539], ["Si", 0.5, 0.3332, 0.5391], ["Si", 0.6668, 0.6673, 0.5389], ["Si", 0.8334, 1.0, 0.5388], ["Si", 0.6671, 0.1674, 0.539], ["Si", 0.8338, 0.5001, 0.539], ["Si", 0.0005, 0.8332, 0.5385], ["Si", 0.0005, 0.3338, 0.539], ["C", 0.1667, 0.5, 0.5252], ["C", 0.3333, 0.8333, 0.5252], ["C", 0.1667, 1.0, 0.5252], ["C", 0.3333, 0.3333, 0.5252], ["C", 0.5, 0.6667, 0.5252], ["C", 0.5, 0.1667, 0.5252], ["C", 0.6667, 0.5, 0.5252], ["C", 0.8333, 0.8333, 0.5252], ["C", 0.6667, 1.0, 0.5252], ["C", 0.8333, 0.3333, 0.5252], ["C", 0.0, 0.6667, 0.5252], ["C", 0.0, 0.1667, 0.5252], ["Si", 0.1667, 0.5, 0.4842], ["Si", 0.3333, 0.8333, 0.4842], ["Si", 0.1667, 1.0, 0.4842], ["Si", 0.3333, 0.3333, 0.4842], ["Si", 0.5, 0.6667, 0.4842], ["Si", 0.5, 0.1667, 0.4842], ["Si", 0.6667, 0.5, 0.4842], ["Si", 0.8333, 0.8333, 0.4842], ["Si", 0.6667, 1.0, 0.4842], ["Si", 0.8333, 0.3333, 0.4842], ["Si", 0.0, 0.6667, 0.4842], ["Si", 0.0, 0.1667, 0.4842], ["C", 0.1667, 0.6667, 0.4705], ["C", 0.3333, 0.0, 0.4705], ["C", 0.1667, 0.1667, 0.4705], ["C", 0.3333, 0.5, 0.4705], ["C", 0.5, 0.8333, 0.4705], ["C", 0.5, 0.3333, 0.4705], ["C", 0.6667, 0.6667, 0.4705], ["C", 0.8333, 0.0, 0.4705], ["C", 0.6667, 0.1667, 0.4705], ["C", 0.8333, 0.5, 0.4705], ["C", 0.0, 0.8333, 0.4705], ["C", 0.0, 0.3333, 0.4705], ["Si", 0.1667, 0.6667, 0.4297], ["Si", 0.3333, 0.0, 0.4297], ["Si", 0.1667, 0.1667, 0.4297], ["Si", 0.3333, 0.5, 0.4297], ["Si", 0.5, 0.8333, 0.4297], ["Si", 0.5, 0.3333, 0.4297], ["Si", 0.6667, 0.6667, 0.4297], ["Si", 0.8333, 0.0, 0.4297], ["Si", 0.6667, 0.1667, 0.4297], ["Si", 0.8333, 0.5, 0.4297], ["Si", 0.0, 0.8333, 0.4297], ["Si", 0.0, 0.3333, 0.4297], ["C", 1.0, 0.5, 0.4162], ["C", 0.1667, 0.8333, 0.4162], ["C", 0.0, 0.0, 0.4162], ["C", 0.1667, 0.3333, 0.4162], ["C", 0.3333, 0.6667, 0.4162], ["C", 0.3333, 0.1667, 0.4162], ["C", 0.5, 0.5, 0.4162], ["C", 0.6667, 0.8333, 0.4162], ["C", 0.5, 1.0, 0.4162], ["C", 0.6667, 0.3333, 0.4162], ["C", 0.8333, 0.6667, 0.4162], ["C", 0.8333, 0.1667, 0.4162], ["Si", 1.0, 0.5, 0.3752], ["Si", 0.1667, 0.8333, 0.3752], ["Si", 0.0, 0.0, 0.3752], ["Si", 0.1667, 0.3333, 0.3752], ["Si", 0.3333, 0.6667, 0.3752], ["Si", 0.3333, 0.1667, 0.3752], ["Si", 0.5, 0.5, 0.3752], ["Si", 0.6667, 0.8333, 0.3752], ["Si", 0.5, 1.0, 0.3752], ["Si", 0.6667, 0.3333, 0.3752], ["Si", 0.8333, 0.6667, 0.3752], ["Si", 0.8333, 0.1667, 0.3752], ["C", 0.1667, 0.6667, 0.3615], ["C", 0.3333, 0.0, 0.3615], ["C", 0.1667, 0.1667, 0.3615], ["C", 0.3333, 0.5, 0.3615], ["C", 0.5, 0.8333, 0.3615], ["C", 0.5, 0.3333, 0.3615], ["C", 0.6667, 0.6667, 0.3615], ["C", 0.8333, 0.0, 0.3615], ["C", 0.6667, 0.1667, 0.3615], ["C", 0.8333, 0.5, 0.3615], ["C", 0.0, 0.8333, 0.3615], ["C", 0.0, 0.3333, 0.3615], ["H", 0.1667, 0.6667, 0.3384], ["H", 0.3333, 0.0, 0.3384], ["H", 0.1667, 0.1667, 0.3384], ["H", 0.3333, 0.5, 0.3384], ["H", 0.5, 0.8333, 0.3384], ["H", 0.5, 0.3333, 0.3384], ["H", 0.6667, 0.6667, 0.3384], ["H", 0.8333, 0.0, 0.3384], ["H", 0.6667, 0.1667, 0.3384], ["H", 0.8333, 0.5, 0.3384], ["H", 0.0, 0.8333, 0.3384], ["H", 0.0, 0.3333, 0.3384], ["Si", 0.999, 0.4983, 0.9983], ["Si", 0.1644, 0.8329, 0.9984], ["Si", 0.0002, 0.0012, 0.9994], ["Si", 0.1644, 0.3342, 0.999], ["Si", 0.3346, 0.6684, 0.9978], ["Si", 0.3333, 0.1718, 0.9984], ["Si", 0.5016, 0.503, 0.9998], ["Si", 0.6704, 0.8342, 0.9997], ["Si", 0.5002, 0.0021, 0.9977], ["Si", 0.6667, 0.3324, 0.9997], ["Si", 0.8328, 0.6656, 0.9999], ["Si", 0.8321, 0.1644, 0.0016], ["C", 0.1647, 0.6651, 0.0123], ["C", 0.3305, 0.0003, 0.0125], ["C", 0.1657, 0.1663, 0.0136], ["C", 0.3324, 0.4994, 0.0133], ["C", 0.5004, 0.8337, 0.0125], ["C", 0.4999, 0.334, 0.0132], ["C", 0.6662, 0.6661, 0.0142], ["C", 0.8332, 0.999, 0.0145], ["C", 0.6642, 0.1649, 0.014], ["C", 0.8329, 0.4986, 0.0135], ["C", 0.9985, 0.8324, 0.0133], ["C", 0.998, 0.3329, 0.0139], ["Si", 0.1665, 0.6666, 0.0536], ["Si", 0.3334, 0.0007, 0.0536], ["Si", 0.1671, 0.1672, 0.0541], ["Si", 0.3336, 0.5006, 0.0539], ["Si", 0.5006, 0.8341, 0.0536], ["Si", 0.5003, 0.3338, 0.054], ["Si", 0.6669, 0.6669, 0.0544], ["Si", 0.8337, 1.0, 0.0546], ["Si", 0.6662, 0.1664, 0.0543], ["Si", 0.834, 0.5001, 0.0541], ["Si", 0.0004, 0.8337, 0.054], ["Si", 0.0005, 0.3341, 0.0543], ["C", 0.1667, 0.5, 0.068], ["C", 0.3333, 0.8333, 0.068], ["C", 0.1667, 1.0, 0.068], ["C", 0.3333, 0.3333, 0.068], ["C", 0.5, 0.6667, 0.068], ["C", 0.5, 0.1667, 0.068], ["C", 0.6667, 0.5, 0.068], ["C", 0.8333, 0.8333, 0.068], ["C", 0.6667, 1.0, 0.068], ["C", 0.8333, 0.3333, 0.068], ["C", 0.0, 0.6667, 0.068], ["C", 0.0, 0.1667, 0.068], ["Si", 0.1667, 0.5, 0.109], ["Si", 0.3333, 0.8333, 0.109], ["Si", 0.1667, 1.0, 0.109], ["Si", 0.3333, 0.3333, 0.109], ["Si", 0.5, 0.6667, 0.109], ["Si", 0.5, 0.1667, 0.109], ["Si", 0.6667, 0.5, 0.109], ["Si", 0.8333, 0.8333, 0.109], ["Si", 0.6667, 1.0, 0.109], ["Si", 0.8333, 0.3333, 0.109], ["Si", 0.0, 0.6667, 0.109], ["Si", 0.0, 0.1667, 0.109], ["C", 0.1667, 0.6667, 0.1226], ["C", 0.3333, 0.0, 0.1226], ["C", 0.1667, 0.1667, 0.1226], ["C", 0.3333, 0.5, 0.1226], ["C", 0.5, 0.8333, 0.1226], ["C", 0.5, 0.3333, 0.1226], ["C", 0.6667, 0.6667, 0.1226], ["C", 0.8333, 0.0, 0.1226], ["C", 0.6667, 0.1667, 0.1226], ["C", 0.8333, 0.5, 0.1226], ["C", 0.0, 0.8333, 0.1226], ["C", 0.0, 0.3333, 0.1226], ["Si", 0.1667, 0.6667, 0.1635], ["Si", 0.3333, 0.0, 0.1635], ["Si", 0.1667, 0.1667, 0.1635], ["Si", 0.3333, 0.5, 0.1635], ["Si", 0.5, 0.8333, 0.1635], ["Si", 0.5, 0.3333, 0.1635], ["Si", 0.6667, 0.6667, 0.1635], ["Si", 0.8333, 0.0, 0.1635], ["Si", 0.6667, 0.1667, 0.1635], ["Si", 0.8333, 0.5, 0.1635], ["Si", 0.0, 0.8333, 0.1635], ["Si", 0.0, 0.3333, 0.1635], ["C", 1.0, 0.5, 0.177], ["C", 0.1667, 0.8333, 0.177], ["C", 0.0, 0.0, 0.177], ["C", 0.1667, 0.3333, 0.177], ["C", 0.3333, 0.6667, 0.177], ["C", 0.3333, 0.1667, 0.177], ["C", 0.5, 0.5, 0.177], ["C", 0.6667, 0.8333, 0.177], ["C", 0.5, 1.0, 0.177], ["C", 0.6667, 0.3333, 0.177], ["C", 0.8333, 0.6667, 0.177], ["C", 0.8333, 0.1667, 0.177], ["Si", 1.0, 0.5, 0.218], ["Si", 0.1667, 0.8333, 0.218], ["Si", 0.0, 0.0, 0.218], ["Si", 0.1667, 0.3333, 0.218], ["Si", 0.3333, 0.6667, 0.218], ["Si", 0.3333, 0.1667, 0.218], ["Si", 0.5, 0.5, 0.218], ["Si", 0.6667, 0.8333, 0.218], ["Si", 0.5, 1.0, 0.218], ["Si", 0.6667, 0.3333, 0.218], ["Si", 0.8333, 0.6667, 0.218], ["Si", 0.8333, 0.1667, 0.218], ["C", 0.1667, 0.6667, 0.2316], ["C", 0.3333, 0.0, 0.2316], ["C", 0.1667, 0.1667, 0.2316], ["C", 0.3333, 0.5, 0.2316], ["C", 0.5, 0.8333, 0.2316], ["C", 0.5, 0.3333, 0.2316], ["C", 0.6667, 0.6667, 0.2316], ["C", 0.8333, 0.0, 0.2316], ["C", 0.6667, 0.1667, 0.2316], ["C", 0.8333, 0.5, 0.2316], ["C", 0.0, 0.8333, 0.2316], ["C", 0.0, 0.3333, 0.2316], ["H", 0.1667, 0.6667, 0.2548], ["H", 0.3333, 0.0, 0.2548], ["H", 0.1667, 0.1667, 0.2548], ["H", 0.3333, 0.5, 0.2548], ["H", 0.5, 0.8333, 0.2548], ["H", 0.5, 0.3333, 0.2548], ["H", 0.6667, 0.6667, 0.2548], ["H", 0.8333, 0.0, 0.2548], ["H", 0.6667, 0.1667, 0.2548], ["H", 0.8333, 0.5, 0.2548], ["H", 0.0, 0.8333, 0.2548], ["H", 0.0, 0.3333, 0.2548], ["O", 0.8031, 0.644, 0.8523], ["Zn", 0.3242, 0.3536, 0.9445], ["Zr", 0.161, 0.0521, 0.8785], ["O", 0.0764, 0.3132, 0.7451], ["Zr", 0.8534, 0.0081, 0.9357], ["O", 0.7709, 0.3573, 0.9001], ["O", 0.5086, 0.5082, 0.9643], ["Zn", 0.1077, 0.5122, 0.8717], ["O", 0.6641, 0.8413, 0.629], ["O", 0.1678, 0.8419, 0.6288], ["O", 0.2868, 0.5777, 0.6876], ["O", 0.6196, 0.8228, 0.6888], ["Zn", 0.0462, 0.8786, 0.7681], ["O", 0.339, 0.6707, 0.9636], ["Zr", 0.8218, 0.3195, 0.9399], ["O", 0.0764, 0.5862, 0.7368], ["O", 0.0591, 0.6953, 0.6782], ["Zn", 0.3393, 0.0168, 0.9454], ["Zr", 0.4699, 0.0486, 0.8324], ["O", 0.992, 0.483, 0.6299], ["O", 0.3454, 0.4874, 0.7399], ["O", 0.9925, 0.0016, 0.9646], ["Zn", 0.612, 0.8222, 0.7629], ["Zr", 0.7506, 0.1682, 0.8734], ["O", 0.7232, 0.4256, 0.736], ["O", 0.3028, 0.2561, 0.8719], ["Zr", 0.2072, 0.233, 0.7368], ["Zn", 0.4381, 0.3464, 0.7934], ["O", 0.6752, 0.3482, 0.6294], ["O", 0.9206, 0.7397, 0.7381], ["O", 0.0455, 0.0222, 0.7394], ["Zn", 0.1238, 0.399, 0.7039], ["O", 0.4941, 0.1551, 0.6912], ["O", 0.6566, 0.7011, 0.736], ["O", 0.6879, 0.1937, 0.8332], ["O", 0.5823, 0.6916, 0.8588], ["Zr", 0.4742, 0.6217, 0.7068], ["O", 0.4433, 0.4712, 0.8236], ["O", 0.7566, 0.9901, 0.7367], ["O", 0.2999, 0.5719, 0.858], ["O", 0.8387, 0.6736, 0.6281], ["Zn", 0.165, 0.6098, 0.6586], ["O", 0.7071, 0.8271, 0.9125], ["O", 0.4001, 0.2728, 0.7517], ["O", 0.5873, 0.1149, 0.7456], ["O", 0.4724, 0.1826, 0.8014], ["O", 0.5241, 0.4747, 0.6904], ["Zn", 0.7693, 0.5207, 0.8847], ["Zn", 0.3185, 0.8693, 0.8857], ["O", 0.9407, 0.992, 0.6784], ["Zn", 0.9045, 0.2773, 0.8176], ["O", 0.5846, 0.5094, 0.903], ["O", 0.2289, 0.9604, 0.9097], ["Zn", 0.7316, 0.9554, 0.8186], ["Zr", 0.8467, 0.8756, 0.7168], ["Zr", 0.9206, 0.5704, 0.7108], ["O", 0.1739, 0.6718, 0.8998], ["O", 0.6624, 0.4756, 0.7896], ["Zr", 0.4146, 0.4757, 0.8756], ["Zr", 0.3741, 0.0252, 0.6602], ["O", 0.3337, 0.1834, 0.963], ["Zn", 0.5375, 0.3205, 0.7148], ["Zn", 0.8862, 0.1698, 0.7604], ["O", 0.4398, 0.7789, 0.7389], ["Zr", 0.1507, 0.1625, 0.656], ["O", 0.7537, 0.4304, 0.6804], ["Zn", 0.0927, 0.8953, 0.8184], ["Zn", 0.7277, 0.5951, 0.7567], ["O", 0.8272, 0.1572, 0.9664], ["Zn", 0.4901, 0.8046, 0.6521], ["Zr", 0.8219, 0.3109, 0.658], ["O", 0.1598, 0.3137, 0.629], ["O", 0.4994, 0.0045, 0.6282], ["Zr", 0.6562, 0.2831, 0.7728], ["O", 0.2711, 0.6044, 0.7953], ["O", 0.838, 0.1666, 0.6283], ["O", 0.3092, 0.466, 0.9125], ["O", 0.0085, 0.9937, 0.6272], ["O", 0.691, 0.8321, 0.9648], ["O", 0.1574, 0.3313, 0.9645], ["Zn", 0.6687, 0.5947, 0.8219], ["O", 0.999, 0.9363, 0.8498], ["O", 0.9538, 0.3417, 0.8569], ["Zr", 0.2503, 0.5989, 0.754], ["O", 0.85, 0.3202, 0.7804], ["O", 0.6405, 0.7589, 0.8001], ["O", 0.89, 0.1053, 0.7992], ["O", 0.1637, 0.8372, 0.9632], ["O", 0.2568, 0.9554, 0.8489], ["O", 0.8261, 0.6581, 0.965], ["Zr", 0.9994, 0.8243, 0.6579], ["Zr", 0.6788, 0.6523, 0.9363], ["O", 0.5171, 0.035, 0.8765], ["O", 0.4959, 0.0099, 0.963], ["O", 0.5162, 0.5061, 0.6286], ["O", 0.3251, 0.6724, 0.6293], ["O", 0.4944, 0.8876, 0.8186], ["O", 0.1842, 0.0026, 0.6745], ["O", 0.9858, 0.4818, 0.9627], ["O", 0.8188, 0.705, 0.6846], ["O", 0.9717, 0.4119, 0.688], ["O", 0.674, 0.3267, 0.9645], ["Zn", 0.251, 0.597, 0.9287], ["O", 0.2001, 0.2651, 0.6941], ["Zr", 0.6673, 0.5261, 0.6572], ["Zr", 0.4343, 0.6707, 0.824], ["Zr", 0.8033, 0.823, 0.8731], ["O", 0.7714, 0.9956, 0.8599], ["O", 0.7313, 0.1194, 0.6811], ["O", 0.869, 0.7067, 0.909], ["Zr", 0.576, 0.9991, 0.711], ["Zn", 0.783, 0.9944, 0.6568], ["O", 0.8331, 0.163, 0.9139], ["Zn", 0.0468, 0.7816, 0.929], ["O", 0.3244, 0.1651, 0.6299], ["O", 0.407, 0.8819, 0.6814], ["O", 0.9868, 0.012, 0.9034]]}, "definitions": "The barrier for holes is the channel's valence edge less the insulator's, and that for electrons is the insulator's conduction edge less the channel's. By our own rule, the glass's valence edge passes over one filled level for every 20 anions, which in oxides usually puts it 0.2 to 0.7 eV under the highest, and with nitrogen can put it further. Its conduction edge passes over up to as many empty levels that are spread over fewer than ten atoms.", "run_times": ["r²SCAN and HSE06 on the channel's crystal (8 atoms): 8 s on 16 vCPUs (Intel Xeon).", "melt, quench and vibrations of the glass with PET-MAD, 6 runs (115 atoms): 921 to 3,405 s each on 4 vCPUs (AMD EPYC, Intel Xeon).", "r²SCAN relaxation of the glass in the DFT code, 6 runs (115 atoms): 281 to 724 s each on 16 vCPUs (Intel Xeon).", "levels of the glass in the DFT code, once with HSE06 and twice with dielectric-dependent PBE0, 6 runs (115 atoms): 456 to 703 s each on 16 vCPUs (Intel Xeon).", "melt and quench of the insulator on the channel with PET-MAD, 10 runs (285 atoms): 1,230 to 1,763 s each on 16 vCPUs (AMD EPYC).", "r²SCAN relaxation of the stack in the DFT code, 10 runs (381 atoms): 148 to 641 s each on 16 vCPUs (AMD EPYC, Intel Xeon)."]}